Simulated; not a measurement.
{"formula": "C16H11OCl", "space_group": "P1", "property": "band gap under pressure", "method": {"name": "r²SCAN+rVV10, from cells of slightly less and more volume with the shape and atoms relaxed, at 0 K", "program": "dft", "known_error": "In our tests of r²SCAN on nine mostly stiff crystals without moments, the gap's dE/d ln V was on average 1.0 eV from the measured one and its dE/dP 7 meV per GPa, though a soft crystal's error per GPa can be many times that."}, "notes": ["Its molecules, chains or layers are only weakly bound to one another, so the modulus, and any slope per GPa, is rough.", "The remaining notes are on the crystal's structure and ground state.", "In a crystal of molecules, the gap in r²SCAN+rVV10 was typically 35 to 45% narrower than by G₀W₀ in our tests."], "values": {"gap_slope_with_pressure_meV_per_GPa": -124, "gap_slope_with_log_volume_eV": 1.44, "least_direct_gap_slope_with_log_volume_eV": 1.44, "hydrostatic_bulk_modulus_GPa": 11.7}, "structure": {"cell": {"a": 3.795, "b": 6.417, "c": 12.065, "alpha": 92.06, "beta": 95.59, "gamma": 102.69}, "sites": [["C", "1a", 0, 0, 0], ["C", "1a", -0.0029, 0.9438, 0.474], ["C", "1a", 0.1086, 0.8451, 0.5677], ["C", "1a", 0.1151, 0.1641, 0.4646], ["C", "1a", 0.1417, 0.7421, 0.1727], ["C", "1a", 0.212, 0.0872, 0.0998], ["C", "1a", 0.2837, 0.9613, 0.1863], ["C", "1a", 0.3415, 0.9703, 0.6524], ["C", "1a", 0.3501, 0.2895, 0.5487], ["C", "1a", 0.4621, 0.1899, 0.6422], ["C", "1a", 0.4989, 0.9012, 0.7603], ["C", "1a", 0.7114, 0.2838, 0.7411], ["C", "1a", 0.7339, 0.1049, 0.8151], ["C", "1a", 0.858, 0.7776, 0.99], ["C", "1a", 0.9287, 0.6499, 0.0757], ["C", "1a", 0.9417, 0.1442, 0.914], ["H", "1a", 0.0133, 0.6748, 0.5758], ["H", "1a", 0.0173, 0.2362, 0.3913], ["H", "1a", 0.0866, 0.3105, 0.9316], ["H", "1a", 0.3211, 0.2585, 0.1098], ["H", "1a", 0.285, 0.827, 0.8106], ["H", "1a", 0.4479, 0.0313, 0.2626], ["H", "1a", 0.4438, 0.4608, 0.543], ["H", "1a", 0.6508, 0.7779, 0.745], ["H", "1a", 0.6964, 0.7013, 0.9147], ["H", "1a", 0.8216, 0.4786, 0.0671], ["H", "1a", 0.8128, 0.8485, 0.4075], ["O", "1a", 0.872, 0.4716, 0.7596], ["Cl", "1a", 0.2364, 0.5778, 0.2775]], "relaxed_in": "r²SCAN+rVV10", "starting_structure": "a measured one from the Crystallography Open Database"}, "ground_state": {"method": "r²SCAN+rVV10", "program": "dft", "energy_above_hull_meV_per_atom": 200, "band_gap_eV": 2.34, "magnetic_order": "none"}, "notes_on_the_results": {"notes": ["With 2% less and more volume (steps of 0.02 in ln V), and the shape and atoms relaxed, the pressure changes by +0.25 and −0.21 GPa, which is a bulk modulus of 11.7 GPa. Each 1% of volume changes a by 0.50%, b by 0.21% and c by 0.30%, and the angles too.", "The r²SCAN+rVV10 gap changes by −30 meV when squeezed and by +28 meV when stretched, so dE/d ln V is 1.44 eV and dE/dP is −123.8 meV per GPa.", "The gap stays direct, so the least direct gap has nearly the same slope."]}, "run_times": {"this_property": ["r²SCAN+rVV10 relaxation in a fixed cell, 11 runs (29 atoms, 160 k-points): from 20 s (1 step) to 1.8 min (9 steps) on 16 vCPUs, summing to 9.0 min.", "r²SCAN+rVV10 single point with band energies, 3 runs (29 atoms, 36 k-points, bands at 58 k-points): 6 to 10 s each on 16 vCPUs (AMD EPYC), summing to 25 s.", "Together these used 2.5 vCPU-hours."]}}